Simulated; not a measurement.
{"formula": "TbAsO4", "space_group": "I4_1/amd", "property": "lattice thermal conductivity", "of": {"temperature_K": 600}, "method": {"name": "the phonons' Boltzmann equation with three-phonon, four-phonon and isotope scattering, and wave-like tunnelling between branches, on forces from r²SCAN", "program": "Our DFT code, phono3py 4.13 and FourPhonon 1.3, with our own scripts for the force constants", "known_error": "In our test of r²SCAN near 300 K on 44 crystals that are bonded in three dimensions, it lay typically 13% above single crystals' measured values and 50% above polycrystals', and one in ten was off by a factor of 2."}, "notes": ["The conductivity is a mean over directions, for the perfect lattice as it is at 0 K, whether or not that survives to this temperature.", "The force constants were fitted to the forces in 76 randomly displaced supercells, with Born charges found by perturbation theory in our DFT code with r²SCAN.", "The strongest bonds set the cubic forces' share, which says little of a loosely held atom.", "The carriers' medians are weighted by the heat that each mode carries, and that of the free path needn't be the product of the other two. These medians follow whichever modes still carry the heat, so more scattering can raise them.", "Branches are counted from the lowest at each wavevector.", "The phonons' mesh has 686 wavevectors, and a listed mode's share of the heat is that of all its equivalent wavevectors together. The modes nearest Γ also stand for the longer waves that the mesh misses, so their shares, and those of the lowest frequencies, depend on the mesh.", "Tunnelling between branches is in the conductivity, and is left out of the shares of the heat and of the medians.", "The 4f levels of Tb, which scatter phonons and hold heat in a real crystal, are left out.", "Wavevectors q are in the reciprocal axes of the conventional cell.", "Our tests of these vibrations against measurement had no crystal with a partly filled 4f shell in the core.", "The remaining notes are on the crystal's structure and ground state.", "Tb is calculated as trivalent, with its 4f electrons held in the core, so their moment and levels are left out. Its PAW file is pslibrary's, regenerated with an added f projector that was set by agreement with VASP.", "Tb's filled 4f level can really lie above the anions' bands, and narrow the gap greatly.", "The gap in r²SCAN is usually too narrow, unless a real 4f level lies inside it."], "caution": "The crystal's structure or ground state is in some doubt; see the notes after the results.", "structure": {"origin_choice": 2, "cell": {"a": 7.093, "c": 6.308}, "sites": [["Tb", "4a", 0, 0.75, 0.125], ["As", "4b", 0, 0.25, 0.375], ["O", "16h", 0, 0.069, 0.2015]], "relaxed_in": "r²SCAN", "starting_structure": "a measured one from the Crystallography Open Database"}, "values": {"conductivity_W_per_m_K": 5.4, "conductivity_by_axis_W_per_m_K": {"a": 5.0, "b": 5.0, "c": 6.4}, "isotopically_pure_conductivity_W_per_m_K": 5.4, "conductivity_in_100_nm_grains_W_per_m_K": 4.1, "conductivity_by_axis_within_one_100_nm_grain_W_per_m_K": {"a": 3.8, "b": 3.8, "c": 4.7}, "frequency_below_which_heat_is_carried_in_100_nm_grains_cm-1": {"50%": 76, "90%": 254}, "percent_of_heat_by_the_lowest_three_branches_in_100_nm_grains": 71, "lattice_thermal_diffusivity_mm2_per_s": 1.9, "isochoric_heat_capacity_MJ_per_m3_K": 2.84, "heat_carriers": {"median_free_path_nm": 21, "median_speed_km_per_s": 3.1, "median_lifetime_ps": 7.0, "percent_of_heat_capacity_that_carries_half_the_heat": 1.3}, "frequency_below_which_heat_is_carried_cm-1": {"50%": 65, "90%": 171}, "percent_of_heat_by_frequency_cm-1": {"0 to 50": 31, "50 to 100": 44, "100 to 150": 11, "150 to 200": 6, "200 to 250": 1, "250 to 300": 1, "300 to 350": 1, "350 to 400": 1, "over 400": 4}, "percent_of_heat_by_branch": {"1": 35, "2": 25, "3": 18, "4": 2, "5": 2, "6": 2, "7 to 36": 16}, "modes_that_carry_the_most_heat": [{"branch": 3, "at": "q = (1/7, 0, 1/7)", "equivalent_wavevectors": 8, "frequency_cm-1": 65, "speed_km_per_s": 6.3, "lifetime_ps": 9.8, "percent_of_heat": 3.9}, {"branch": 2, "at": "q = (1/7, 0, 0)", "equivalent_wavevectors": 4, "frequency_cm-1": 21, "speed_km_per_s": 3.2, "lifetime_ps": 65, "percent_of_heat": 3.4}, {"branch": 1, "at": "q = (1/7, 0, 1/7)", "equivalent_wavevectors": 8, "frequency_cm-1": 27, "speed_km_per_s": 2.9, "lifetime_ps": 38, "percent_of_heat": 3.2}, {"branch": 1, "at": "q = (1/7, 0, 0)", "equivalent_wavevectors": 4, "frequency_cm-1": 12, "speed_km_per_s": 1.7, "lifetime_ps": 200, "percent_of_heat": 3.1}, {"branch": 3, "at": "q = (1/7, 1/7, 1/7)", "equivalent_wavevectors": 8, "frequency_cm-1": 72, "speed_km_per_s": 6.0, "lifetime_ps": 8.8, "percent_of_heat": 2.7}, {"branch": 3, "at": "q = (0, 0, 1/7)", "equivalent_wavevectors": 2, "frequency_cm-1": 55, "speed_km_per_s": 7.1, "lifetime_ps": 15, "percent_of_heat": 2.3}, {"branch": 3, "at": "q = (1/7, 0, 0)", "equivalent_wavevectors": 4, "frequency_cm-1": 43, "speed_km_per_s": 6.2, "lifetime_ps": 11, "percent_of_heat": 2.1}, {"branch": 2, "at": "q = (1/7, 0, 1/7)", "equivalent_wavevectors": 8, "frequency_cm-1": 40, "speed_km_per_s": 3.9, "lifetime_ps": 14, "percent_of_heat": 2.1}], "heat_capacity_weighted_anharmonic_linewidth_percent_of_frequency": 2.9, "cubic_forces_at_classical_thermal_displacements_percent_of_harmonic": 20, "four_phonon_percent_of_heat_carrying_phonons_scattering": 10, "tunnelling_percent_of_conductivity": 8}, "ground_state": {"method": "r²SCAN", "program": "our DFT code", "energy_above_hull_meV_per_atom": 0, "magnetic_order_without_4f_moments": "none"}, "notes_on_the_results": {"notes": ["The conductivity would be 13% higher without four-phonon scattering, and 2% higher in the relaxation-time approximation.", "Our own correction for the longest sound waves, which phono3py's mesh samples poorly, gives 11% of the conductivity.", "The grains' walls are taken to scatter every phonon. The conductivity in grains includes 0.43 W/(m K) of tunnelling, which was calculated again with the walls' scattering added to the modes' widths. The values by axis within one grain include tunnelling.", "Tunnelling isn't calculated again for the mean values without four-phonon scattering and with one isotope of each element, but is held at 0.43 W/(m K).", "By the fitted force constants, the lowest optical mode at Γ is 92 cm⁻¹, moving the atoms mostly perpendicular to c, with 100% of its kinetic energy on O; and the lowest mode of the waves that double the cell, at the zone-boundary point q = (0, 0, 1), is 53 cm⁻¹, moving the atoms mostly perpendicular to c, with 63% of its kinetic energy on Tb, 22% on As and 16% on O. A mode can be low because its atoms are heavy, so these shares needn't show which atom is held most loosely.", "A separate calculation of its harmonic spectrum, by frozen waves, found no imaginary mode at its own wavevectors.", "The remaining notes are on the crystal's structure and ground state.", "Learned potentials relaxed some other structures of this formula and put them higher, and DFT didn't calculate them, so one may still be lower."]}, "run_times": {"this_property": ["Drawing of randomly displaced supercells: 1 s on 4 vCPUs (Intel Xeon).", "Our DFT code, r²SCAN single point, 62 runs: from 11 s (36 atoms, 4 k-points) to 31 s (48 atoms, 2×2×2 k-mesh) on 4 vCPUs, summing to 21 min.", "Our DFT code, r²SCAN single point, 18 runs (60 atoms): from 10 s to 16 s (both of those: 2×2×2 k-mesh) on 16 vCPUs (AMD EPYC), summing to 3.8 min.", "Our DFT code, r²SCAN DFPT permittivity and Born charges with their ground state (12 atoms, 4×4×4 k-mesh, 4×4×4 k-mesh for the field's response in a reduced basis, 8×8×8 k-mesh for the sum of the electric susceptibility): 95 s on 4 vCPUs (AMD EPYC).", "phono3py and FourPhonon, phonon Boltzmann transport with three-phonon scattering and randomly sampled four-phonon processes, after a fit of force constants to given forces (12 atoms, 686 three-phonon q-points): 2.7 min on 16 vCPUs (Intel Xeon).", "Together these used 3.2 vCPU-hours."]}}